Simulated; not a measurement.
{"material": "amorphous Zr₃₄La₃₁Mg₂₄Hf₁₁ oxynitride with 12% N", "nominal_atomic_percent": {"Hf": 4.38, "La": 12.33, "Mg": 9.55, "N": 7.23, "O": 53.0, "Zr": 13.52}, "how_its_cells_were_made": "The learned potential PET-MAD-S 1.6 cooled 6 melts of about 101 atoms (starting temperature 4200 to 4500 K) at 92 to 98 K/ps, with its pressure corrected to DFT's, to 45% of their starting temperature, and then to 300 K in a few ps. VASP, in r²SCAN+rVV10 without spin, then relaxed each glass's atoms and volume at 0 K. Springs kept the hot anions from pairing. So fast a quench leaves more disorder than a real glass has, and the composition may really crystallise or unmix.", "cell": "Number 3 of 6. One cell's values scatter about the glass's.", "atoms_in_the_cell": {"Hf": 4, "La": 13, "Mg": 9, "N": 7, "O": 52, "Zr": 13}, "structure": {"method": "A learned potential's quench, last relaxed in r²SCAN+rVV10 by our DFT code.", "cubic_cell_side_angstrom": 11.129, "positions_angstrom": {"Hf": [[7.8, 6.24, 7.07], [8.87, 9.14, 9.29], [1.02, 3.6, 3.36], [0.41, 3.24, 0.02]], "La": [[4.86, 7.69, 9.89], [6.64, 4.16, 10.51], [9.48, 1.83, 4.7], [4.13, 1.93, 2.05], [7.94, 7.59, 1.12], [3.26, 2.62, 5.92], [10.99, 3.78, 7.33], [2.63, 7.02, 5.43], [6.0, 0.03, 10.13], [6.09, 9.29, 6.49], [0.55, 6.8, 1.92], [9.35, 9.45, 4.2], [2.2, 10.87, 4.59]], "Mg": [[1.82, 0.23, 10.28], [0.28, 10.55, 7.48], [9.82, 6.27, 4.55], [8.78, 0.06, 7.0], [9.83, 5.93, 10.03], [10.6, 7.1, 7.2], [6.16, 1.1, 5.26], [7.2, 2.88, 7.47], [5.55, 9.87, 2.21]], "N": [[7.69, 5.53, 3.06], [10.57, 4.93, 3.26], [0.99, 9.69, 0.3], [9.49, 0.21, 2.63], [8.02, 7.7, 5.56], [2.26, 3.78, 10.6], [0.08, 2.5, 1.96]], "O": [[8.01, 2.79, 2.92], [5.06, 2.45, 10.89], [2.33, 7.18, 10.44], [7.14, 8.75, 10.39], [7.24, 1.93, 9.2], [3.21, 6.52, 7.74], [2.43, 2.04, 3.75], [5.12, 4.23, 2.42], [8.33, 5.49, 0.24], [10.83, 5.09, 0.5], [1.85, 0.64, 6.78], [5.14, 2.29, 4.17], [8.41, 0.06, 10.86], [8.76, 7.12, 8.57], [7.6, 10.95, 5.37], [10.39, 10.89, 5.78], [5.9, 7.08, 7.58], [0.41, 2.98, 5.22], [3.44, 0.9, 9.26], [3.9, 10.48, 3.04], [8.64, 2.74, 0.36], [3.69, 4.88, 5.7], [9.88, 10.99, 8.7], [4.7, 6.89, 3.91], [4.46, 5.03, 9.43], [10.27, 3.46, 9.51], [7.05, 4.69, 8.21], [2.72, 7.71, 2.25], [6.2, 0.47, 1.57], [10.05, 7.92, 10.73], [3.2, 9.21, 6.11], [6.89, 8.68, 2.97], [4.49, 9.53, 0.45], [0.95, 10.11, 2.92], [9.57, 5.44, 6.44], [4.96, 3.12, 7.62], [9.75, 7.65, 2.8], [10.72, 8.75, 8.17], [0.34, 6.02, 8.71], [4.89, 9.66, 8.59], [2.26, 3.78, 7.92], [0.33, 7.24, 5.39], [7.36, 2.68, 5.52], [9.22, 2.05, 7.38], [4.71, 0.39, 6.35], [7.57, 10.01, 8.03], [5.41, 6.56, 0.76], [6.4, 5.3, 5.57], [1.76, 9.96, 8.81], [0.09, 1.23, 10.65], [2.37, 0.63, 1.06], [2.29, 5.05, 2.66]], "Zr": [[3.72, 2.89, 9.43], [3.34, 10.63, 7.66], [9.24, 1.61, 9.56], [2.24, 5.49, 9.25], [9.17, 4.36, 1.93], [0.18, 0.32, 1.54], [8.09, 1.12, 1.5], [0.81, 8.46, 9.88], [4.89, 5.22, 7.31], [4.12, 6.0, 2.22], [2.74, 9.62, 1.49], [6.76, 6.95, 4.13], [6.52, 3.85, 4.0]]}}, "density": {"method": "The volume that VASP's r²SCAN+rVV10 gave after the learned potential's quench.", "known_error": "It was 4% from the measured density (root mean square) in 45 oxide glasses and dense films.", "g_per_cm3": 5.85}, "thermal_conductivity": {"method": "Calculated by the harmonic theory of Allen and Feldman, in r²SCAN+rVV10 without spin, by our plane-wave PAW DFT code. That relaxed the cell's atoms again at its volume, to 0.003 eV/Å, and found its force constants by perturbation theory, at 500 eV and Γ. They were interpolated to 4×4×4 wavevectors, with the long-ranged forces of the Born charges. A mode's diffusivity sums its couplings to the others by the heat flux, and we gave that sum's delta function a Gaussian's standard deviation of 1.1 meV, which is four spacings of the lower half of the modes. The modes have Bose–Einstein statistics, and the structure is frozen at every temperature. Anharmonicity, the long free paths of sound waves, any electrons' heat and a film's interfaces are left out.", "known_error": "It usually reads low, and it failed its check on films. For about 55 bulk oxide glasses at room temperature, it gave a median 0.8 of the measured value, and 0.65 to 1.1 for eight in ten. About a quarter of those were measured as diffusivities, which we multiplied by our own heat capacities. For 19 oxide and nitride films the median was 0.8 too, but that range was 0.5 to 1.6, and it predicted the changes between one laboratory's films no better than assuming none. In–Zn and In–Ga–Zn oxides read 0.45 to 0.75, and no oxide of Hf or Zr could be checked. Other temperatures are nearly unchecked, and the cold values can be much lower still, as Si₃N₄'s was at 100 K.", "at_300_k_w_per_m_k": 0.805, "along_x_y_and_z_at_300_k_w_per_m_k": [0.821, 0.806, 0.789], "by_temperature_w_per_m_k": {"100 K": 0.401, "150 K": 0.561, "200 K": 0.675, "250 K": 0.752, "300 K": 0.805, "400 K": 0.869, "500 K": 0.903, "600 K": 0.923}}, "dielectric_response": {"method": "Perturbation theory in r²SCAN+rVV10 by our DFT code, on a shifted 2×2×2 mesh, with the ions' part from the harmonic modes at Γ. One soft mode can dominate that part in a cell.", "known_error": "These weren't themselves checked against measurements. In 356 oxide cells both constants were a median 2% above those of a method in VASP, whose static constant erred by about 25% against measured oxides. That one was 1.6 to 1.8 times too high for five of nine films with much La or Zr, and only 0.4 to 0.6 of the four highest measured constants, those of Nb₂O₅, SrTa₂O₆, LaLuO₃ and a bismuth borate.", "electronic_dielectric_constant": 4.5, "static_dielectric_constant": 21.3, "mean_born_charges_e": {"Hf": 4.65, "La": 4.19, "Mg": 2.06, "N": -3.09, "O": -2.53, "Zr": 4.74}}, "run_times": ["r²SCAN+rVV10 relaxation, perturbation theory with a field and Allen–Feldman sums in our DFT code (98 atoms): 644 s on 16 vCPUs (AMD EPYC)."]}